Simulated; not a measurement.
{"formula": "MgSiO3", "space_group": "R-3", "property": "formation and cohesive energy", "units": {"formation energy": "eV per atom", "cohesive energy": "eV per atom"}, "notes": ["These energies are for 0 K, without zero-point motion, and without spin–orbit coupling unless their method names it.", "The starting structure is a calculated one from the Materials Project, with 10 atoms in the primitive cell.", "A method without structure_from relaxed the crystal itself. Its time sums all of its runs on this crystal, with any search of magnetic orders. A method with structure_from starts from that ground state, whose runs its time leaves out, and so does one with relaxed_again_from, which then relaxes the crystal by its own method. Runs on elements and free atoms, which many crystals share, are mostly left out too. Machines differ, so like runs' times can differ severalfold. K-points are counted before symmetry."], "calculated": {"the local density approximation": [{"method": "LDA", "program": "our DFT code", "notes": ["Its PAW files were made for PBE, and in tests two programs' LDA formation energies typically differed by 0.01 eV per atom, and by 0.02 in oxides."], "values": {"formation energy": -3.128}, "vCPU_hours": 0.038, "longest_run": "Our DFT code, LDA relaxation (10 atoms, 100 k-points, 7 steps): 10 s on 4 vCPUs (Intel Xeon)"}], "GGAs": [{"method": "BLYP", "program": "our DFT code", "values": {"formation energy": -2.741}, "vCPU_hours": 0.044, "longest_run": "Our DFT code, BLYP relaxation (10 atoms, 100 k-points, 10 steps): 16 s on 4 vCPUs (Intel Xeon)"}, {"method": "PBE", "program": "our DFT code", "values": {"formation energy": -2.683}, "vCPU_hours": 0.037, "longest_run": "Our DFT code, PBE relaxation (10 atoms, 100 k-points, 7 steps): 10 s on 4 vCPUs (Intel Xeon)"}, {"method": "PBEsol", "program": "our DFT code", "values": {"formation energy": -2.822}, "vCPU_hours": 0.041, "longest_run": "Our DFT code, PBEsol single point with band energies (10 atoms, 100 k-points, bands at 139 k-points): 11 s on 4 vCPUs (Intel Xeon)"}, {"method": "revPBE", "program": "our DFT code", "values": {"formation energy": -2.507}, "vCPU_hours": 0.044, "longest_run": "Our DFT code, revPBE relaxation (10 atoms, 100 k-points, 9 steps): 14 s on 4 vCPUs (Intel Xeon)"}, {"method": "RPBE", "program": "our DFT code", "values": {"formation energy": -2.484}, "vCPU_hours": 0.049, "longest_run": "Our DFT code, RPBE relaxation (10 atoms, 100 k-points, 9 steps): 17 s on 4 vCPUs (Intel Xeon)"}], "GGAs with dispersion forces": [{"method": "BEEF-vdW", "program": "VASP 6.6.1", "values": {"formation energy": -2.69}}, {"method": "optB86b-vdW", "program": "VASP 6.6.1", "values": {"formation energy": -2.891}}, {"method": "optB88-vdW", "program": "VASP 6.6.1", "values": {"formation energy": -2.947}}, {"method": "PBE+D3", "program": "our DFT code", "values": {"formation energy": -2.803}, "vCPU_hours": 0.04, "longest_run": "Our DFT code, PBE+D3 relaxation (10 atoms, 100 k-points, 6 steps): 10 s on 4 vCPUs (Intel Xeon)"}, {"method": "rev-vdW-DF2", "program": "VASP 6.6.1", "values": {"formation energy": -2.875}}, {"method": "revPBE+D3", "program": "our DFT code", "values": {"formation energy": -2.745}, "vCPU_hours": 0.034, "longest_run": "Our DFT code, revPBE+D3 relaxation (10 atoms, 100 k-points, 7 steps): 10 s on 4 vCPUs (Intel Xeon)"}, {"method": "rVV10", "program": "VASP 6.6.1", "values": {"formation energy": -2.837}}, {"method": "vdW-DF-cx", "program": "VASP 6.6.1", "values": {"formation energy": -2.856}}, {"method": "vdW-DF2", "program": "VASP 6.6.1", "values": {"formation energy": -2.865}}, {"method": "vdW-DF3-opt2", "program": "VASP 6.6.1", "values": {"formation energy": -2.914}}], "meta-GGAs": [{"method": "LAK", "program": "VASP 6.6.1", "values": {"formation energy": -2.902}}, {"method": "MS2", "program": "VASP 6.6.1", "values": {"formation energy": -2.803}}, {"method": "revTPSS", "program": "VASP 6.6.1", "notes": ["In our tests this functional took one or more elements, which it isn't run on, to energies that seem too low by over 0.1 eV per atom. A compound could do the same."], "values": {"formation energy": -2.812}}, {"method": "r²SCAN", "program": "our DFT code", "values": {"formation energy": -2.96, "cohesive energy": 5.94}, "vCPU_hours": 0.068, "longest_run": "Our DFT code, r²SCAN single point with band energies (10 atoms, 100 k-points, bands at 139 k-points): 15 s on 4 vCPUs (Intel Xeon)"}, {"method": "r²SCAN", "program": "VASP 6.6.1", "values": {"formation energy": -2.965, "cohesive energy": 5.92}}, {"method": "r²SCAN+D3", "program": "our DFT code", "values": {"formation energy": -3.02}, "vCPU_hours": 0.062, "longest_run": "Our DFT code, r²SCAN+D3 single point with band energies (10 atoms, 100 k-points, bands at 139 k-points): 15 s on 4 vCPUs (Intel Xeon)"}, {"method": "r²SCAN+D4", "program": "our DFT code", "values": {"formation energy": -3.016}, "vCPU_hours": 0.067, "longest_run": "Our DFT code, r²SCAN+D4 relaxation (10 atoms, 100 k-points, 7 steps): 22 s on 4 vCPUs (Intel Xeon)"}, {"method": "r²SCAN+rVV10", "program": "our DFT code", "values": {"formation energy": -3.024, "cohesive energy": 6.06}, "vCPU_hours": 0.091, "longest_run": "Our DFT code, r²SCAN+rVV10 relaxation (10 atoms, 100 k-points, 6 steps): 28 s on 4 vCPUs (Intel Xeon)"}, {"method": "SCAN", "program": "VASP 6.6.1", "values": {"formation energy": -2.997}}], "hybrid functionals": [{"method": "B3LYP", "program": "our DFT code", "values": {"formation energy": -2.908}, "vCPU_hours": 0.15, "longest_run": "Our DFT code, B3LYP relaxation (10 atoms, 50 k-points, 6 steps): 17 s on 16 vCPUs (Intel Xeon)"}, {"method": "HSE06", "program": "our DFT code", "values": {"formation energy": -2.825}, "vCPU_hours": 0.2, "longest_run": "Our DFT code, HSE06 relaxation (10 atoms, 50 k-points, 6 steps): 24 s on 16 vCPUs (AMD EPYC)"}, {"method": "HSE06+D3", "program": "our DFT code", "values": {"formation energy": -2.946}, "vCPU_hours": 0.25, "longest_run": "Our DFT code, r²SCAN+rVV10 relaxation (10 atoms, 100 k-points, 6 steps): 28 s on 4 vCPUs (Intel Xeon)"}, {"method": "HSEsol", "program": "our DFT code", "values": {"formation energy": -2.946}, "vCPU_hours": 0.29, "longest_run": "Our DFT code, HSEsol relaxation (10 atoms, 50 k-points, 6 steps): 40 s on 16 vCPUs (AMD EPYC)"}, {"method": "PBE0", "program": "our DFT code", "values": {"formation energy": -2.834}, "vCPU_hours": 0.14, "longest_run": "Our DFT code, PBE0 single point with band energies (10 atoms, 4×4×4 k-mesh, bands at 1 k-point): 12 s on 16 vCPUs (AMD EPYC)"}, {"method": "r²SCAN0", "program": "our DFT code", "values": {"formation energy": -3.025}, "vCPU_hours": 0.16, "longest_run": "Our DFT code, r²SCAN0 relaxation (10 atoms, 50 k-points, 6 steps): 14 s on 16 vCPUs (AMD EPYC)"}, {"method": "r²SCANh", "program": "our DFT code", "values": {"formation energy": -2.987}, "vCPU_hours": 0.14, "longest_run": "Our DFT code, r²SCANh relaxation (10 atoms, 50 k-points, 6 steps): 13 s on 16 vCPUs (Intel Xeon)"}]}, "without_a_value": [{"methods": ["AM05 in VASP"], "why": "It ran, and gave no value of this that we count. Its report says: Elemental O couldn't be calculated in AM05, so there is no formation energy."}, {"methods": ["OFR2 in VASP"], "why": "Our set-up doesn't run it."}]}